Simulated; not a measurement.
{"formula": "Sr3Cu2In9", "space_group": "Immm", "property": "plasma frequency and Fermi velocity", "method": {"name": "r²SCAN", "program": "The DFT code and BoltzTraP2 26.3.1", "known_error": "In our tests on 28 metals, its plasma frequencies missed the measured ones by 13% in the median and were mostly too high, most of all in the magnets Fe and FeSn, at 1.7 and 2.6 times the measured."}, "notes": ["BoltzTraP2 interpolated the bands from 755 irreducible k-points. The sums over the Fermi surface are at 300 K, without spin–orbit coupling. The plasma frequency is Drude's, unscreened. All electrons are taken to have one mean free path λ, which isn't calculated. Correlations that make electrons heavier are left out."], "structure": {"cell": {"a": 4.736, "b": 11.131, "c": 13.618}, "sites": [["Sr", "2a", 0, 0, 0], ["Sr", "4i", 0, 0, 0.314], ["Cu", "4h", 0, 0.2214, 0.5], ["In", "2d", 0.5, 0, 0.5], ["In", "8l", 0, 0.2815, 0.127], ["In", "8l", 0, 0.3672, 0.3409]], "relaxed_in": "r²SCAN", "starting_structure": "a calculated one from the Alexandria database"}, "values": {"plasma_frequency_eV": 4.15, "rms_fermi_velocity_1e5_m_per_s": 7.07, "resistivity_times_mean_free_path_1e-16_ohm_m2": 21.0, "lowest_plasma_frequency_eV": 3.66, "highest_plasma_frequency_eV": 4.5, "resistivity_times_mean_free_path_along_best_axis_1e-16_ohm_m2": 18.0, "resistivity_times_mean_free_path_along_worst_axis_1e-16_ohm_m2": 25.9}, "ground_state": {"method": "r²SCAN", "program": "dft", "energy_above_hull_meV_per_atom": 59, "magnetic_order": "none"}, "notes_on_the_results": {"notes": ["The plasma frequency is 4.50 eV along a, 4.24 along b and 3.66 along c, with a root mean square of 4.15. On their own k-mesh, these sums have 0.34 states per eV and atom at the Fermi level.", "The resistivity times λ is 18.0 × 10⁻¹⁶ Ω m² along a, 20.5 along b and 25.9 along c, with a harmonic mean of 21.0."]}, "run_times": {"this_property": ["r²SCAN single point with band energies, 7 runs (14 atoms, 135 k-points): from 16 s (bands at 54 k-points) to 58 s (bands at 320 k-points) on 16 vCPUs, summing to 4.4 min.", "BoltzTraP2, band interpolation and Boltzmann transport, 4 runs (14 atoms, 8 bands): from 4 s (54 irreducible k-points) to 7 s (755 irreducible k-points) on 4 vCPUs (Intel Xeon), summing to 22 s.", "Together these used 72 vCPU-minutes."]}}